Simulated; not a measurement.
{"formula": "Ca2P6O17", "space_group": "P2_1", "property": "electric field gradients and quadrupole couplings", "method": {"name": "r²SCAN", "program": "dft", "known_error": "In our tests on 74 crystals, 83 quadrupole couplings of various elements lay typically 10% from the measured ones, and within 25% four times in five, though small ones can be far off."}, "notes": ["The gradients are for atoms at rest. Vzz is the tensor's principal value of largest size. A coupling is the size of eQVzz/h, for the isotope's tabulated quadrupole moment Q (Stone, IAEA, INDC(NDS)-0833, 2021). A site's number counts its element's sites in the structure's order.", "The remaining notes are on the crystal's structure and ground state.", "The gap in r²SCAN is typically 20 to 30% too narrow, by our tests."], "caution": "Some of these results are doubtful; see the notes after them.", "structure": {"cell": {"a": 5.774, "b": 18.264, "c": 7.661, "beta": 111.13}, "sites": [["Ca", "2a", 0.0931, 0, 0.1097], ["Ca", "2a", 0.0951, 0.6457, 0.6044], ["P", "2a", 0.2741, 0.4062, 0.3307], ["P", "2a", 0.2811, 0.2407, 0.8286], ["P", "2a", 0.3115, 0.394, 0.7265], ["P", "2a", 0.3165, 0.2518, 0.2244], ["P", "2a", 0.4742, 0.0436, 0.5629], ["P", "2a", 0.4918, 0.603, 0.0466], ["O", "2a", 0.069, 0.4384, 0.1757], ["O", "2a", 0.0736, 0.2116, 0.6703], ["O", "2a", 0.1013, 0.4097, 0.7867], ["O", "2a", 0.1106, 0.2314, 0.2851], ["O", "2a", 0.1962, 0.3855, 0.5001], ["O", "2a", 0.2023, 0.2598, 0.9981], ["O", "2a", 0.2263, 0.0587, 0.4152], ["O", "2a", 0.2363, 0.585, 0.9145], ["O", "2a", 0.2907, 0.0897, 1.0075], ["O", "2a", 0.2962, 0.5708, 0.4575], ["O", "2a", 0.3942, 0.3365, 0.281], ["O", "2a", 0.4081, 0.3109, 0.7859], ["O", "2a", 0.4479, 0.7111, 0.7187], ["O", "2a", 0.465, 0.9405, 0.2174], ["O", "2a", 0.4556, 0.0651, 0.7575], ["O", "2a", 0.4854, 0.6889, 0.0998], ["O", "2a", 0.4878, 0.9554, 0.5898]], "relaxed_in": "r²SCAN", "starting_structure": "a calculated one from the Materials Project"}, "values": {"sites": {"Ca1": {"Vzz_1e21_V_per_m2": -2.17, "asymmetry": 0.39, "isotope": "43Ca", "quadrupole_coupling_size_MHz": 2.14, "highest_NQR_line_MHz": 0.451}, "Ca2": {"Vzz_1e21_V_per_m2": -1.42, "asymmetry": 0.94, "isotope": "43Ca", "quadrupole_coupling_size_MHz": 1.4, "highest_NQR_line_MHz": 0.271}, "P1": {"Vzz_1e21_V_per_m2": -5.87, "asymmetry": 0.31}, "P2": {"Vzz_1e21_V_per_m2": -5.96, "asymmetry": 0.29}, "P3": {"Vzz_1e21_V_per_m2": -9.46, "asymmetry": 0.45}, "P4": {"Vzz_1e21_V_per_m2": -9.7, "asymmetry": 0.44}, "P5": {"Vzz_1e21_V_per_m2": -8.33, "asymmetry": 0.56}, "P6": {"Vzz_1e21_V_per_m2": -8.4, "asymmetry": 0.61}, "O1": {"Vzz_1e21_V_per_m2": 8.08, "asymmetry": 0.17, "Vzz_axis": "towards a neighbouring P", "isotope": "17O", "quadrupole_coupling_size_MHz": 5.0, "highest_NQR_line_MHz": 1.49}, "O2": {"Vzz_1e21_V_per_m2": 7.99, "asymmetry": 0.17, "Vzz_axis": "towards a neighbouring P", "isotope": "17O", "quadrupole_coupling_size_MHz": 4.95, "highest_NQR_line_MHz": 1.48}, "O3": {"Vzz_1e21_V_per_m2": 7.93, "asymmetry": 0.07, "Vzz_axis": "towards a neighbouring P", "isotope": "17O", "quadrupole_coupling_size_MHz": 4.91, "highest_NQR_line_MHz": 1.47}, "O4": {"Vzz_1e21_V_per_m2": 8.06, "asymmetry": 0.06, "Vzz_axis": "towards a neighbouring P", "isotope": "17O", "quadrupole_coupling_size_MHz": 4.99, "highest_NQR_line_MHz": 1.5}, "O5": {"Vzz_1e21_V_per_m2": 14.2, "asymmetry": 0.27, "Vzz_axis": "at 21° to its shortest bond (to P)", "isotope": "17O", "quadrupole_coupling_size_MHz": 8.76, "highest_NQR_line_MHz": 2.59}, "O6": {"Vzz_1e21_V_per_m2": 14.3, "asymmetry": 0.29, "Vzz_axis": "at 20° to its shortest bond (to P)", "isotope": "17O", "quadrupole_coupling_size_MHz": 8.83, "highest_NQR_line_MHz": 2.61}, "O7": {"Vzz_1e21_V_per_m2": 8.62, "asymmetry": 0.31, "Vzz_axis": "towards a neighbouring P", "isotope": "17O", "quadrupole_coupling_size_MHz": 5.34, "highest_NQR_line_MHz": 1.57}, "O8": {"Vzz_1e21_V_per_m2": 8.5, "asymmetry": 0.26, "Vzz_axis": "towards a neighbouring P", "isotope": "17O", "quadrupole_coupling_size_MHz": 5.26, "highest_NQR_line_MHz": 1.56}, "O9": {"Vzz_1e21_V_per_m2": 8.24, "asymmetry": 0.2, "Vzz_axis": "towards a neighbouring P", "isotope": "17O", "quadrupole_coupling_size_MHz": 5.1, "highest_NQR_line_MHz": 1.52}, "O10": {"Vzz_1e21_V_per_m2": 8.21, "asymmetry": 0.15, "Vzz_axis": "towards a neighbouring P", "isotope": "17O", "quadrupole_coupling_size_MHz": 5.08, "highest_NQR_line_MHz": 1.52}, "O11": {"Vzz_1e21_V_per_m2": 14.0, "asymmetry": 0.3, "Vzz_axis": "at 20° to its shortest bond (to P)", "isotope": "17O", "quadrupole_coupling_size_MHz": 8.64, "highest_NQR_line_MHz": 2.55}, "O12": {"Vzz_1e21_V_per_m2": 13.7, "asymmetry": 0.36, "Vzz_axis": "at 22° to its shortest bond (to P)", "isotope": "17O", "quadrupole_coupling_size_MHz": 8.46, "highest_NQR_line_MHz": 2.48}, "O13": {"Vzz_1e21_V_per_m2": 8.4, "asymmetry": 0.13, "Vzz_axis": "towards a neighbouring P", "isotope": "17O", "quadrupole_coupling_size_MHz": 5.2, "highest_NQR_line_MHz": 1.56}, "O14": {"Vzz_1e21_V_per_m2": 8.34, "asymmetry": 0.13, "Vzz_axis": "towards a neighbouring P", "isotope": "17O", "quadrupole_coupling_size_MHz": 5.16, "highest_NQR_line_MHz": 1.54}, "O15": {"Vzz_1e21_V_per_m2": 15.5, "asymmetry": 0.07, "Vzz_axis": "towards a neighbouring P", "isotope": "17O", "quadrupole_coupling_size_MHz": 9.62, "highest_NQR_line_MHz": 2.88}, "O16": {"Vzz_1e21_V_per_m2": 13.0, "asymmetry": 0.5, "Vzz_axis": "at 26° to its shortest bond (to P)", "isotope": "17O", "quadrupole_coupling_size_MHz": 8.08, "highest_NQR_line_MHz": 2.32}, "O17": {"Vzz_1e21_V_per_m2": 13.3, "asymmetry": 0.45, "Vzz_axis": "at 25° to its shortest bond (to P)", "isotope": "17O", "quadrupole_coupling_size_MHz": 8.23, "highest_NQR_line_MHz": 2.38}}}, "ground_state": {"method": "r²SCAN", "program": "dft", "energy_above_hull_meV_per_atom": 3, "magnetic_order": "none"}, "notes_on_the_results": {"notes": ["By Löwdin's projections, O15's p orbital along the axis of Vzz holds 1.48 electrons, and the two across it 1.84 each on average; O5's p orbital along the axis of Vzz holds 1.48 electrons, and the two across it 1.81 each on average; O6's p orbital along the axis of Vzz holds 1.48 electrons, and the two across it 1.81 each on average. These counts move charge from anions to cations, so they compare only between sites with like neighbours, and to about 0.03 electron. In our tests such counts followed large changes of a gradient, but not always those of about 10%.", "Where the asymmetry is near 1, Vzz's sign and axis say little."]}, "run_times": {"this_property": ["r²SCAN single point with electric field gradients (50 atoms, 60 k-points): 46 s on 16 vCPUs (AMD EPYC).", "r²SCAN single point (50 atoms, 60 k-points): 57 s on 16 vCPUs (AMD EPYC).", "Together these used 27 vCPU-minutes."]}}